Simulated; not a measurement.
{"formula": "La2Co3RuSi4", "space_group": "P-4m2", "property": "electric field gradients and quadrupole couplings", "method": {"name": "r²SCAN", "program": "dft", "known_error": "In our tests on 74 crystals, none a known magnet or with a U, 83 quadrupole couplings lay typically 10% from the measured ones, but small ones can be far off, and in four salts with nearly degenerate d orbitals Fe's Mössbauer splittings were mostly 1.6 to 3 times too large."}, "notes": ["The gradients are for atoms at rest. Vzz is the tensor's principal value of largest size. A coupling is the size of eQVzz/h, for the isotope's tabulated quadrupole moment Q (Stone, IAEA, INDC(NDS)-0833, 2021). A site's number counts its element's sites in the structure's order.", "The gradients are those of the magnetic state, whose order, uneven filling of the orbitals or slight distortion can give a site a gradient or an asymmetry that the structure's symmetry forbids. Where it makes a site's atoms differ, the largest is given. An NQR line leaves out the hyperfine field of that order, which would split it.", "The remaining notes are on the crystal's structure and ground state.", "r²SCAN puts the magnetic metals Cr, Fe and Co too low in energy beside many of their compounds, so one that has been made can seem unstable, most of all where that element is among its competing phases.", "r²SCAN can give a metal moments that are too large, or that the real one lacks, and can choose the wrong order."], "caution": "Some of these results are doubtful; see the notes after them.", "structure": {"cell": {"a": 4.069, "c": 10.038}, "sites": [["La", "2g", 0, 0.5, 0.2436], ["Co", "1a", 0, 0, 0], ["Co", "1b", 0.5, 0.5, 0], ["Co", "1c", 0.5, 0.5, 0.5], ["Ru", "1d", 0, 0, 0.5], ["Si", "2g", 0, 0.5, 0.6123], ["Si", "2g", 0, 0.5, 0.896]], "relaxed_in": "r²SCAN", "starting_structure": "a calculated one, made by putting other elements into a structure from the Materials Project or the Crystallography Open Database and relaxing it with the learned potential PET-OMat"}, "values": {"sites": {"La": {"Vzz_1e21_V_per_m2": -10.4, "asymmetry": 0.18, "isotope": "139La", "quadrupole_coupling_size_MHz": 52.0, "highest_NQR_line_MHz": 11.1}, "Co1": {"Vzz_1e21_V_per_m2": -2.49, "asymmetry": 0.0, "Vzz_axis": "along c", "isotope": "59Co", "quadrupole_coupling_size_MHz": 25.3, "highest_NQR_line_MHz": 5.42}, "Co2": {"Vzz_1e21_V_per_m2": -3.06, "asymmetry": 0.0, "Vzz_axis": "along c", "isotope": "59Co", "quadrupole_coupling_size_MHz": 31.0, "highest_NQR_line_MHz": 6.65}, "Co3": {"Vzz_1e21_V_per_m2": -1.8, "asymmetry": 0.0, "Vzz_axis": "along c", "isotope": "59Co", "quadrupole_coupling_size_MHz": 18.2, "highest_NQR_line_MHz": 3.91}, "Ru": {"Vzz_1e21_V_per_m2": 2.1, "asymmetry": 0.0, "isotope": "101Ru", "quadrupole_coupling_size_MHz": 23.3, "highest_NQR_line_MHz": 6.99}, "Si1": {"Vzz_1e21_V_per_m2": 3.01, "asymmetry": 0.64}, "Si2": {"Vzz_1e21_V_per_m2": 3.7, "asymmetry": 0.03}}}, "ground_state": {"method": "r²SCAN", "program": "dft", "energy_above_hull_meV_per_atom": 6, "magnetic_order": "ferromagnetic", "kind_of_order_is_decided_in_this_method": false}, "notes_on_the_results": {"notes": ["By Löwdin's projections, Co1's d orbitals hold 7.97 electrons, and dxy + dx²−y² − (dxz + dyz)/2 − dz² is −0.16, with z along the axis of Vzz; Co2's d orbitals hold 7.97 electrons, and dxy + dx²−y² − (dxz + dyz)/2 − dz² is −0.17, with z along the axis of Vzz; Co3's d orbitals hold 7.99 electrons, and dxy + dx²−y² − (dxz + dyz)/2 − dz² is −0.19, with z along the axis of Vzz. These counts move charge from anions to cations, so they compare only between sites with like neighbours, and to about 0.03 electron. A positive imbalance makes Vzz more positive, but uneven p orbitals, which aren't counted, often outweigh it.", "At La, Ru, Si1 and Si2, a coarser mesh of k-points may change the gradient by up to a quarter, or by 0.04 × 10²¹ V/m² where it is small.", "The remaining notes are on the crystal's structure and ground state.", "The magnetic order is undecided, since the lowest states are too close to rank with confidence."]}, "run_times": {"this_property": ["r²SCAN single point with electric field gradients, 2 runs (10 atoms, spin-polarised): 70 s (1,152 k-points) and 83 s (2,352 k-points) on 16 vCPUs (AMD EPYC).", "r²SCAN single point (10 atoms, 576 k-points, spin-polarised): 42 s on 16 vCPUs (AMD EPYC).", "Together these used 52 vCPU-minutes."]}}